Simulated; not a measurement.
{"formula": "SrMn3Ge2", "space_group": "P6_3/mmc", "property": "plasma frequency and Fermi velocity", "method": {"name": "r²SCAN", "program": "The DFT code and BoltzTraP2 26.3.1", "known_error": "In our tests on 28 metals, its plasma frequencies missed the measured ones by 13% in the median and were mostly too high, most of all in the magnets Fe and FeSn, at 1.7 and 2.6 times the measured."}, "notes": ["BoltzTraP2 interpolated the bands from 1183 irreducible k-points. The sums over the Fermi surface are at 300 K, without spin–orbit coupling. The plasma frequency is Drude's, unscreened. All electrons are taken to have one mean free path λ, which isn't calculated. Correlations that make electrons heavier are left out.", "These are the figures of the magnetic order that is given, and can change much with that order.", "The remaining notes are on the crystal's structure and ground state.", "r²SCAN can give a metal moments that are too large, or that the real one lacks, and can choose the wrong order.", "r²SCAN's large moments on Mn made several metals' volumes over 5% too large in our tests."], "structure": {"cell": {"a": 4.308, "c": 14.939}, "sites": [["Sr", "2b", 0, 0, 0.25], ["Mn", "2a", 0, 0, 0], ["Mn", "4f", "1/3", "2/3", 0.0695], ["Ge", "4f", "1/3", "2/3", 0.6085]], "relaxed_in": "r²SCAN", "starting_structure": "a calculated one from the Alexandria database"}, "values": {"plasma_frequency_eV": 3.05, "rms_fermi_velocity_1e5_m_per_s": 4.83, "resistivity_times_mean_free_path_1e-16_ohm_m2": 28.1, "lowest_plasma_frequency_eV": 3.03, "highest_plasma_frequency_eV": 3.11, "resistivity_times_mean_free_path_along_best_axis_1e-16_ohm_m2": 27.1, "resistivity_times_mean_free_path_along_worst_axis_1e-16_ohm_m2": 28.6, "spin_polarisation_of_current_percent": 58}, "ground_state": {"method": "r²SCAN", "program": "dft", "energy_above_hull_meV_per_atom": 58, "magnetic_order": "ferrimagnetic"}, "notes_on_the_results": {"notes": ["The plasma frequency is 3.03 eV in the ab plane and 3.11 along c, with a root mean square of 3.05.", "The resistivity times λ is 28.6 × 10⁻¹⁶ Ω m² in the ab plane and 27.1 along c, with a harmonic mean of 28.1.", "The mean plasma frequency is 2.71 eV for the majority spin and 1.40 eV for the minority spin, which add in squares. In these sums the two spins have 0.18 and 0.13 states per eV and atom, with root-mean-square velocities of 5.64 and 3.42 × 10⁵ m/s. With one relaxation time, the current's spin polarisation is 58%, in favour of the majority spin."]}, "run_times": {"this_property": ["r²SCAN single point with band energies, 10 runs (12 atoms, 576 k-points, spin-polarised): from 26 s (bands at 81 k-points) to 82 s (bands at 320 k-points) on 16 vCPUs (Intel Xeon), summing to 10 min.", "BoltzTraP2, band interpolation and Boltzmann transport, 5 runs (12 atoms, 12 bands): from 5 s (81 irreducible k-points) to 16 s (1,183 irreducible k-points) on 4 vCPUs (AMD EPYC), summing to 40 s.", "Together these used 2.8 vCPU-hours."]}}